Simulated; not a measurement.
{"formula": "Sn5Se4S", "space_group": "C2/m", "property": "a calculation that gave no result", "of": {"calculation": "the study of a defect", "settings": {"put": "vacancy", "on": "S", "light": true}}, "method": {"name": "the study of a defect, for the crystal as relaxed in r²SCAN+rVV10", "program": "dft"}, "notes": ["The remaining notes are on the crystal's structure and ground state.", "The ground state's two gaps alone don't show whether spin–orbit coupling has inverted the bands."], "caution": "The crystal's structure or ground state is in some doubt; see the notes after the results.", "structure": {"cell": {"a": 13.944, "b": 4.203, "c": 10.289, "beta": 119.44}, "sites": [["Sn", "2a", 0, 0, 0], ["Sn", "4i", 0.1976, 0, 0.7944], ["Sn", "4i", 0.4035, 0, 0.5957], ["Se", "4i", 0.1979, 0, 0.3031], ["Se", "4i", 0.3973, 0, 0.0976], ["S", "2c", 0, 0, 0.5]], "relaxed_in": "r²SCAN+rVV10", "starting_structure": "a calculated one from the Alexandria database"}, "ground_state": {"method": "r²SCAN+rVV10", "program": "dft", "energy_above_hull_meV_per_atom": 54, "magnetic_order": "none"}, "notes_on_the_results": {"notes": ["The crystal has no gap in HSE06, so its defects have no levels.", "The remaining notes are on the crystal's structure and ground state.", "The ground state's bands, in r²SCAN+rVV10, touch or overlap only slightly, and that functional can close a real gap."]}, "run_times": {"this_calculation": ["r²SCAN single point, 2 runs (10 atoms): 10 s (36 k-points) and 23 s (144 k-points) on 4 vCPUs (Intel Xeon).", "r²SCAN single point with band energies, 3 runs (10 atoms, 108 k-points): from 8 s (bands at 66 k-points) to 20 s (bands at 164 k-points) on 16 vCPUs, summing to 42 s.", "r²SCAN single point with band energies, 2 runs (10 atoms, 108 k-points): 24 s (bands at 29 k-points) and 25 s (bands at 23 k-points) on 4 vCPUs (Intel Xeon).", "HSE06 single point with band energies, 3 runs (10 atoms, 81 k-points): from 5.5 min (bands at 14 k-points) to 7.7 min (bands at 9 k-points) on 16 vCPUs, summing to 19 min.", "Together these used 5.5 vCPU-hours."]}}